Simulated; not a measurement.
{"material": "Ni₂Si on BP(001)", "family": "semiconductors under one contact", "design": {"semiconductor": "BP", "face": "(001)", "contact": "Ni2Si"}, "name": "Ni₂Si on BP(001)", "semiconductor": "BP", "semiconductor_face": "(001)", "contact": "Ni2Si", "contact_structure": "Co₂Si type", "contact_space_group": "Pnma", "spin": "none, so any magnetic order is left out", "terminating_element": null, "segregated_element": null, "method": "Periodic cells of alternating semiconductor and contact, each with two interfaces and its own orientation of the contact, which takes the strain. The learned potential PET-MAD chose each cell's endings and arrangement. Our DFT code then relaxed all but the semiconductor's middle in r²SCAN (PAW, 480 eV). A barrier joins r²SCAN's Fermi level to the bulk's HSE06 band edges through the electrostatic potential in that middle, with spin–orbit coupling in the valence edge. It and the interface energy are means of the cell's two interfaces. The interface energy is against the bulk semiconductor and the strained contact, whose strain energy is the learned potential's, at the chemical potentials given, which are in the middle of any range that is left free, and against the pure element for any added atoms. That with no reservoir has each cell at the potentials that favour it least, of those that the two crystals allow. A relaxation has settled once its forces are under 0.12 eV/Å and the next step promises under 0.03 eV, or once they are under 0.35 eV/Å and two steps have gained under 0.03 eV.", "check_against_measurements": {"summary": "The calculated electron barriers were compared with 84 published values, for cleanly laid metals and a few silicides on 16 semiconductors, and their difference between two semiconductors under one contact was 0.42 eV off (root mean square), or 0.38 eV without two partly finished cases. Diamond, SiC, GaN and ZnO were then set aside, as their barriers had been 0.6 to 1.2 eV off in separate checks of changing the contact, and on the other eleven it was 0.30 eV off, against 0.58 eV for predicting none, with barriers that were 0.16 eV too low on average, and nearly 0.4 eV on ZnS, ZnTe and CdTe. The difference between two contacts on one III–V crystal was worse than predicting none, and so was that between two nitrides or other such compounds on Si or Ge. On Ge, counting a later comparison, six of the seven contacts that were calculated under 0.35 eV measure 0.49 to 0.60. The ordered alloys, InAs, GaSb, AlSb, AlP, BP, BAs, BeTe, CdSe, the polar faces of CdS, compound contacts on any of these but Si and Ge, hole barriers, interface energies and the effect of changing the face are unchecked.", "properties": {"electron barrier": {"bar": "missed, with an error in a change of 0.42 eV, against a bar of 0.40 and 1.50 for predicting no change, once two partly finished cases are counted", "least_change_taken_as_resolved": "0.45 eV"}}, "failed": {"a barrier's change between two contacts on one III–V crystal": "an error in a change of 0.22 eV, against a bar of 0.40 and 0.17 for predicting no change", "a barrier's change between two nitrides or other such compounds on Si or Ge": "an error in a change of 0.36 eV, against a bar of 0.40 and 0.26 for predicting no change"}}, "notes": ["with one cell, the barrier is that of the arrangement found, and another search could give a different one", "every interface is clean and at 0 K; the search lets the outer 3 to 4 Å of each crystal mix, which for a reactive metal can take up most or all of the contact, as that may be only 11 Å thick", "the search is short and can miss the lowest arrangement, and the barriers have no image lowering or band bending", "the k-mesh is shifted to leave out the zone's centre, so states at a band's very edge aren't sampled; a negative barrier means that the Fermi level lies in the band, and its size is rough", "VASP supplied the band edges' small steps from the k-mesh to the true extrema, and the spin–orbit shift"], "caution": "Some of these results are doubtful; see the notes after them.", "electron_barrier_eV": 1.42, "hole_barrier_eV": 0.53, "hse06_band_gap_eV": 1.95, "interface_energy_J_per_m2": 1.3, "interface_energy_with_no_reservoir_J_per_m2": 1.92, "values_are": "means over the cells", "cells_without_a_result": 0, "barrier_standard_error_eV": 0.14, "barrier_standard_error_is": "from the 0.14 eV by which such a contact's cells usually scatter", "chemical_potentials_against_the_elements_eV": {"B": -0.48, "P": -0.48, "Ni": -0.4, "Si": -0.79}, "cells": [{"contact_face": "(100)", "contact_strains_percent": [2.3, -3.1], "area_angstrom2": 51.3, "formula": "B45Ni52P50Si24", "electron_barrier_eV": 1.42, "hole_barrier_eV": 0.53, "interface_energy_J_per_m2": 1.3, "rough_electron_barriers_at_the_semiconductors_upper_and_lower_faces_from_the_field_in_its_middle_eV": [1.31, 1.52], "k_mesh": [4, 4, 1], "largest_force_eV_per_angstrom": 0.071, "relaxation_settled": true, "thickest_mixed_layer_angstrom": 0.0, "contact_atoms": 76, "contact_atoms_over_3.6_angstrom_from_the_semiconductors": 53, "structure_from_the_learned_potential": {"lattice_angstrom": [[3.205, 6.409, 0.0], [-6.409, 3.205, 0.0], [0.151, -4.103, 38.423]], "species": ["Ni", "Ni", "Ni", "Ni", "Ni", "Ni", "Si", "Si", "Si", "Si", "Ni", "Ni", "Ni", "Ni", "Ni", "Ni", "P", "P", "P", "P", "P", "B", "B", "B", "B", "B", "P", "P", "P", "P", "P", "B", "B", "B", "B", "B", "P", "P", "P", "P", "P", "B", "B", "B", "B", "B", "P", "P", "P", "P", "P", "B", "B", "B", "B", "B", "P", "P", "P", "P", "P", "B", "B", "B", "B", "B", "P", "P", "P", "P", "P", "B", "B", "B", "B", "B", "P", "P", "P", "P", "P", "B", "B", "B", "B", "B", "P", "P", "P", "P", "P", "B", "B", "B", "B", "B", "P", "P", "P", "P", "P", "B", "B", "B", "B", "B", "P", "P", "P", "P", "P", "Ni", "Ni", "Ni", "Ni", "Ni", "Si", "Si", "Si", "Ni", "Si", "Ni", "Ni", "Ni", "Ni", "Ni", "Ni", "Ni", "Ni", "Si", "Si", "Si", "Si", "Ni", "Ni", "Ni", "Ni", "Ni", "Ni", "Ni", "Ni", "Si", "Si", "Si", "Si", "Ni", "Ni", "Ni", "Ni", "Ni", "Ni", "Ni", "Ni", "Si", "Si", "Si", "Si", "Ni", "Ni", "Ni", "Ni", "Ni", "Ni", "Ni", "Ni", "Si", "Si", "Si", "Si", "Ni", "Ni"], "cartesian_positions_angstrom": [[-4.998, 3.762, -14.591], [-1.917, 2.265, -14.475], [-2.246, 5.521, -14.139], [1.03, 4.027, -14.076], [2.22, 6.29, -13.676], [-0.921, 7.926, -13.534], [0.065, 1.942, -13.296], [-3.218, 3.656, -12.955], [0.014, 5.951, -12.954], [-3.068, 7.6, -12.895], [-1.018, 3.775, -12.463], [-4.337, 5.666, -12.341], [-5.335, 3.299, -12.197], [-1.721, 1.379, -11.856], [-1.908, 5.936, -11.866], [1.506, 4.888, -11.682], [-1.58, 3.053, -10.387], [-4.758, 6.454, -10.274], [1.593, 6.419, -10.165], [-4.836, 2.746, -10.157], [-1.587, 6.873, -10.03], [0.004, 3.156, -9.184], [-3.176, 3.167, -9.165], [-3.212, 9.564, -9.037], [-3.22, 6.469, -9.038], [0.018, 6.464, -9.014], [-3.196, 4.795, -8.015], [-0.02, 4.783, -7.992], [0.026, 1.594, -7.971], [-3.152, 1.635, -7.892], [-3.258, 8.015, -7.862], [-1.61, 4.791, -6.838], [-4.788, 4.805, -6.834], [-1.598, 8.025, -6.79], [-1.564, 1.612, -6.784], [1.556, 4.804, -6.78], [-4.803, 3.215, -5.669], [1.598, 3.195, -5.674], [1.593, 6.412, -5.661], [-1.589, 3.212, -5.667], [-1.601, 6.401, -5.686], [-0.007, 6.411, -4.532], [-3.198, 3.206, -4.535], [-3.204, 6.408, -4.54], [0.0, 0.0, -4.533], [0.004, 3.204, -4.529], [-3.205, 1.602, -3.399], [-3.205, 4.807, -3.399], [-3.205, 8.012, -3.399], [0.0, 1.602, -3.399], [0.0, 4.807, -3.399], [1.602, 4.807, -2.266], [-1.602, 1.602, -2.266], [-1.602, 4.807, -2.266], [-1.602, 8.012, -2.266], [-4.807, 4.807, -2.266], [1.602, 6.409, -1.133], [-1.602, 3.205, -1.133], [-1.602, 6.409, -1.133], [-4.807, 3.205, -1.133], [1.602, 3.205, -1.133], [-3.205, 6.409, 0.0], [0.0, 0.0, 0.0], [0.0, 3.205, 0.0], [0.0, 6.409, 0.0], [-3.205, 3.205, 0.0], [-3.205, 8.012, 1.133], [0.0, 1.602, 1.133], [0.0, 4.807, 1.133], [-3.205, 1.602, 1.133], [-3.205, 4.807, 1.133], [-1.602, 4.807, 2.266], [-1.602, 8.012, 2.266], [-4.807, 4.807, 2.266], [1.602, 4.807, 2.266], [-1.602, 1.602, 2.266], [-1.602, 6.409, 3.399], [-4.807, 3.205, 3.399], [1.602, 3.205, 3.399], [1.602, 6.409, 3.399], [-1.602, 3.205, 3.399], [0.0, 3.203, 4.535], [-0.0, 6.412, 4.531], [-3.205, 3.206, 4.54], [-3.206, 6.407, 4.537], [0.001, -0.002, 4.532], [-0.0, 4.812, 5.663], [-3.209, 1.599, 5.673], [-3.206, 4.809, 5.683], [-3.206, 8.01, 5.668], [0.003, 1.597, 5.669], [-1.599, 1.598, 6.796], [1.598, 4.805, 6.793], [-1.591, 4.824, 6.807], [-1.612, 8.006, 6.812], [-4.813, 4.796, 6.823], [-1.589, 3.21, 7.913], [1.608, 6.398, 7.932], [1.586, 3.211, 7.94], [-4.81, 3.182, 7.968], [-1.608, 6.422, 7.97], [-3.163, 3.2, 9.056], [-0.016, 3.207, 9.08], [-3.241, 6.397, 9.096], [0.023, 6.434, 9.093], [3.189, 6.383, 9.113], [-0.07, 4.834, 10.198], [-3.3, 4.763, 10.197], [-2.943, 1.645, 10.199], [-0.014, 1.592, 10.228], [-3.34, 7.973, 10.251], [-1.751, 5.479, 11.54], [1.458, 4.598, 11.671], [-4.842, 4.191, 11.695], [-1.435, 1.83, 11.853], [-2.67, 7.871, 12.383], [-3.746, 1.984, 12.353], [-0.583, 4.065, 12.76], [-3.843, 5.913, 12.771], [0.256, 6.337, 12.866], [2.522, 6.461, 13.143], [-2.821, 3.836, 13.256], [0.389, 2.186, 13.47], [-1.823, 6.033, 13.988], [1.516, 4.452, 14.045], [-5.081, 3.094, 14.253], [-2.008, 1.658, 14.364], [-0.837, 3.848, 15.054], [-4.054, 5.43, 15.061], [0.185, 5.972, 15.182], [-2.944, 7.552, 15.204], [0.204, 1.94, 15.718], [-3.015, 3.492, 15.546], [2.389, 6.276, 15.768], [-0.823, 7.857, 15.912], [1.258, 4.049, 16.441], [-1.96, 5.594, 16.429], [-1.739, 2.091, 16.897], [-4.902, 3.672, 16.866], [0.366, 6.244, 17.496], [-2.84, 7.85, 17.499], [-0.684, 4.147, 17.648], [-3.889, 5.752, 17.636], [2.53, 6.569, 18.089], [-0.682, 8.157, 18.184], [0.366, 2.231, 18.305], [-2.85, 3.835, 18.328], [1.489, 4.475, 18.883], [-1.734, 6.072, 18.881], [-1.931, 1.604, 19.368], [-5.181, 3.222, 19.364], [-0.829, 3.843, 19.955], [-4.045, 5.447, 19.96], [0.214, 5.939, 20.075], [-3.002, 7.532, 20.119], [0.21, 1.926, 20.631], [-2.995, 3.534, 20.628], [2.371, 6.24, 20.757], [-0.845, 7.856, 20.728], [1.246, 4.006, 21.37], [-1.946, 5.612, 21.345], [-1.735, 2.054, 21.838], [-4.945, 3.634, 21.855], [0.356, 6.225, 22.351], [-2.879, 7.804, 22.454], [-0.671, 4.164, 22.612], [-3.885, 5.725, 22.532], [2.509, 6.537, 23.047], [-0.719, 8.141, 23.02], [0.351, 2.227, 23.204], [-2.839, 3.793, 23.222]]}, "structure_relaxed_in_r2scan": {"lattice_angstrom": [[3.205, 6.409, 0.0], [-6.409, 3.205, 0.0], [0.16, -4.101, 38.463]], "species": ["Ni", "Ni", "Ni", "Ni", "Ni", "Ni", "Si", "Si", "Si", "Si", "Ni", "Ni", "Ni", "Ni", "Ni", "Ni", "P", "P", "P", "P", "P", "B", "B", "B", "B", "B", "P", "P", "P", "P", "P", "B", "B", "B", "B", "B", "P", "P", "P", "P", "P", "B", "B", "B", "B", "B", "P", "P", "P", "P", "P", "B", "B", "B", "B", "B", "P", "P", "P", "P", "P", "B", "B", "B", "B", "B", "P", "P", "P", "P", "P", "B", "B", "B", "B", "B", "P", "P", "P", "P", "P", "B", "B", "B", "B", "B", "P", "P", "P", "P", "P", "B", "B", "B", "B", "B", "P", "P", "P", "P", "P", "B", "B", "B", "B", "B", "P", "P", "P", "P", "P", "Ni", "Ni", "Ni", "Ni", "Ni", "Si", "Si", "Si", "Ni", "Si", "Ni", "Ni", "Ni", "Ni", "Ni", "Ni", "Ni", "Ni", "Si", "Si", "Si", "Si", "Ni", "Ni", "Ni", "Ni", "Ni", "Ni", "Ni", "Ni", "Si", "Si", "Si", "Si", "Ni", "Ni", "Ni", "Ni", "Ni", "Ni", "Ni", "Ni", "Si", "Si", "Si", "Si", "Ni", "Ni", "Ni", "Ni", "Ni", "Ni", "Ni", "Ni", "Si", "Si", "Si", "Si", "Ni", "Ni"], "cartesian_positions_angstrom": [[-4.992, 3.828, -14.594], [-1.868, 2.284, -14.485], [-2.266, 5.523, -14.159], [1.011, 4.011, -14.097], [2.213, 6.272, -13.626], [-0.89, 7.936, -13.519], [0.053, 1.903, -13.202], [-3.219, 3.674, -12.946], [-0.0, 5.939, -12.954], [-3.042, 7.594, -12.847], [-1.02, 3.765, -12.493], [-4.346, 5.68, -12.356], [-5.308, 3.283, -12.204], [-1.745, 1.389, -11.829], [-1.916, 5.882, -11.854], [1.488, 4.871, -11.674], [-1.574, 3.095, -10.374], [-4.75, 6.443, -10.254], [1.588, 6.404, -10.148], [-4.846, 2.75, -10.145], [-1.598, 6.855, -10.022], [0.008, 3.154, -9.178], [-3.178, 3.18, -9.168], [-3.218, 9.565, -9.033], [-3.223, 6.469, -9.022], [0.012, 6.457, -9.013], [-3.198, 4.799, -7.999], [-0.014, 4.786, -7.984], [0.019, 1.591, -7.965], [-3.152, 1.636, -7.9], [-3.257, 8.017, -7.852], [-1.607, 4.788, -6.838], [-4.791, 4.802, -6.83], [-1.595, 8.028, -6.792], [-1.568, 1.612, -6.788], [1.558, 4.804, -6.775], [-4.804, 3.213, -5.667], [1.597, 3.194, -5.671], [1.592, 6.413, -5.659], [-1.591, 3.21, -5.668], [-1.598, 6.402, -5.688], [-0.006, 6.411, -4.532], [-3.2, 3.207, -4.534], [-3.203, 6.407, -4.543], [-0.001, -0.0, -4.533], [0.002, 3.203, -4.529], [-3.205, 1.602, -3.399], [-3.205, 4.807, -3.399], [-3.205, 8.012, -3.399], [0.0, 1.602, -3.399], [0.0, 4.807, -3.399], [1.602, 4.807, -2.266], [-1.602, 1.602, -2.266], [-1.602, 4.807, -2.266], [-1.602, 8.012, -2.266], [-4.807, 4.807, -2.266], [1.602, 6.409, -1.133], [-1.602, 3.205, -1.133], [-1.602, 6.409, -1.133], [-4.807, 3.205, -1.133], [1.602, 3.205, -1.133], [-3.205, 6.409, 0.0], [0.0, 0.0, 0.0], [0.0, 3.205, 0.0], [0.0, 6.409, 0.0], [-3.205, 3.205, 0.0], [-3.205, 8.012, 1.133], [0.0, 1.602, 1.133], [0.0, 4.807, 1.133], [-3.205, 1.602, 1.133], [-3.205, 4.807, 1.133], [-1.602, 4.807, 2.266], [-1.602, 8.012, 2.266], [-4.807, 4.807, 2.266], [1.602, 4.807, 2.266], [-1.602, 1.602, 2.266], [-1.602, 6.409, 3.399], [-4.807, 3.205, 3.399], [1.602, 3.205, 3.399], [1.602, 6.409, 3.399], [-1.602, 3.205, 3.399], [0.001, 3.205, 4.532], [-0.001, 6.413, 4.529], [-3.206, 3.207, 4.54], [-3.206, 6.408, 4.537], [0.002, -0.001, 4.531], [-0.002, 4.814, 5.657], [-3.21, 1.6, 5.671], [-3.206, 4.81, 5.682], [-3.206, 8.012, 5.667], [0.005, 1.599, 5.663], [-1.595, 1.602, 6.787], [1.594, 4.811, 6.788], [-1.589, 4.822, 6.804], [-1.613, 8.009, 6.813], [-4.816, 4.8, 6.822], [-1.587, 3.208, 7.907], [1.607, 6.408, 7.917], [1.578, 3.219, 7.928], [-4.814, 3.186, 7.963], [-1.607, 6.422, 7.963], [-3.161, 3.2, 9.052], [-0.016, 3.216, 9.083], [-3.244, 6.398, 9.086], [0.03, 6.45, 9.086], [3.177, 6.385, 9.107], [-0.074, 4.853, 10.178], [-3.297, 4.761, 10.175], [-2.978, 1.654, 10.197], [-0.012, 1.593, 10.211], [-3.342, 7.968, 10.238], [-1.757, 5.475, 11.528], [1.451, 4.541, 11.654], [-4.851, 4.182, 11.676], [-1.436, 1.846, 11.847], [-2.683, 7.868, 12.378], [-3.742, 1.928, 12.372], [-0.594, 4.063, 12.754], [-3.833, 5.9, 12.781], [0.288, 6.294, 12.854], [2.537, 6.477, 13.083], [-2.828, 3.828, 13.215], [0.402, 2.203, 13.445], [-1.802, 6.036, 13.979], [1.533, 4.459, 14.034], [-5.095, 3.08, 14.237], [-2.006, 1.626, 14.35], [-0.832, 3.844, 15.043], [-4.055, 5.429, 15.061], [0.196, 5.958, 15.171], [-2.946, 7.527, 15.202], [0.186, 1.896, 15.646], [-3.02, 3.47, 15.471], [2.392, 6.24, 15.757], [-0.824, 7.839, 15.872], [1.234, 4.007, 16.446], [-1.972, 5.569, 16.428], [-1.719, 2.132, 16.871], [-4.876, 3.704, 16.839], [0.377, 6.251, 17.485], [-2.837, 7.864, 17.488], [-0.676, 4.179, 17.698], [-3.869, 5.781, 17.685], [2.544, 6.608, 18.027], [-0.663, 8.188, 18.098], [0.377, 2.253, 18.292], [-2.842, 3.852, 18.326], [1.507, 4.516, 18.907], [-1.714, 6.122, 18.905], [-1.967, 1.548, 19.358], [-5.206, 3.165, 19.343], [-0.846, 3.816, 19.964], [-4.061, 5.425, 19.975], [0.189, 5.888, 20.162], [-3.034, 7.482, 20.206], [0.188, 1.886, 20.576], [-3.022, 3.492, 20.581], [2.36, 6.226, 20.773], [-0.864, 7.83, 20.741], [1.217, 3.961, 21.412], [-1.967, 5.552, 21.388], [-1.711, 2.105, 21.843], [-4.919, 3.692, 21.857], [0.369, 6.248, 22.383], [-2.859, 7.843, 22.458], [-0.643, 4.209, 22.735], [-3.858, 5.778, 22.659], [2.52, 6.574, 23.053], [-0.693, 8.19, 23.003], [0.363, 2.239, 23.238], [-2.82, 3.813, 23.283]]}}], "notes_on_the_results": {"notes": ["in cell 1 the two interfaces together are rich in the semiconductor's anions, as the search could choose among a face's endings and add atoms; a real contact with fewer to draw on could have another barrier", "the search could add or remove atoms at the chemical potentials given, as if from a reservoir, and the interface energy includes what that gained; had the two crystals been their only source, with pure elements left over, the same cells would give 1.92 J/m², or less if those elements reacted in turn"]}, "run_times": ["structure search with the learned potential PET-MAD, 2 runs (171 to 184 atoms): 764 to 803 s each on 16 vCPUs (AMD EPYC).", "r²SCAN relaxation in our DFT code (171 atoms): 253 s on 16 vCPUs (Intel Xeon).", "r²SCAN single point in our DFT code (171 atoms): 1,641 s on 16 vCPUs (AMD EPYC)."]}